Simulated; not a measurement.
{"title": "A matched pair for the selective deposition of Ru: Ru(tmm)(CO)₃, with Hacac as the inhibitor, on Ru(0001) and on AlN", "precursor": "Ru(tmm)(CO)₃ [tricarbonyl(trimethylenemethane)ruthenium]", "inhibitor": "Hacac [acetylacetone (enol)]", "co-reactant": "H₂ [hydrogen]", "series": ["Selective deposition: Ru(tmm)(CO)₃ [tricarbonyl(trimethylenemethane)ruthenium], after each inhibitor, on two surfaces. The first is bare Ru(0001), and the second is AlN(0001), with NH₂ on three in four of the top Al atoms and NH₃ on the rest", "Selective deposition: Ru(tmm)(CO)₃ [tricarbonyl(trimethylenemethane)ruthenium], after Hacac [acetylacetone (enol)], on two surfaces. The first is bare Ru(0001), and the second is each member in turn"], "method": "Plane-wave PAW DFT, on periodic slabs. Learned potentials quenched any glass and proposed the poses and paths, and r²SCAN+rVV10 refined the lowest, so it gives the structures, bond lengths and charges. The other functionals' energies are single points on those structures, with hybrids only where the slab has a gap. A lower pose or path may exist, and only a few sorts of first reaction were searched. On a layer those were up to three sorts at what is left of the surface, and one attack on the inhibitor.", "known_errors": "Such calculations failed our test of whether they predict a measured selectivity. A kinetic rule, which we fixed beforehand, turned their energies into a call of growth on one surface, on the other, or with no selectivity. It was right for 22 of 50 published cases (44%), where always saying “no selectivity” is right for 25. Of the 25 selective cases it got 6 and had 3 backwards, and it called 9 of the other 25 selective. Where all the functionals agreed it was right for 19 of 38. On 24 further cases it got 11, as does that same guess. This tests the slabs, the energies and that rule together, and says nothing of any one energy's accuracy. The simpler comparisons of rates that are given here weren't tested themselves, and neither they nor the methods' agreement should be read as a forecast of whether or where a film grows. Each surface is one small, ideal patch, which is taken to stay as it is. A rate is that of the most reactive site that was found, however scarce, so a face with few such sites can seem as reactive as one with many. Steps, grain boundaries, dirt, later reactions, the precursor's decomposition in the gas and the growth of nuclei are left out, so a ratio of first steps' rates isn't a film's selectivity. This method's transition states missed our check against measurements: r²SCAN+rVV10 put 18 of 19, mostly of small molecules on silicon and metals, lower against the gas than experiments do, and was off by 0.38 eV on average (76% of their mean size, or 3.7 decades in a rate at 250 °C), and rev-vdW-DF2 by 0.30 eV (59%). A second check judged r²SCAN+rVV10's mean errors by pass marks that we fixed beforehand. Its measurements are mostly of small molecules, and its desorptions mostly of weakly bound ones, near 200 K. The 55 free-energy barriers to desorption from metals were 22% off, mostly too high, which passes, but is no better than guessing one value for all (rev-vdW-DF2 was 30% off, mostly too low, and misses). Without Au and Ag r²SCAN+rVV10's error is 32%, which would miss. The 31 on bare oxides and graphite were 18% off, which passes (rev-vdW-DF2 was 29% off, and misses). The 20 prefactors of desorption were 1.5 decades off, mostly too high, which only just passes, but is no better than guessing one value for all. The 16 free-energy barriers to a first reaction on metals were 26% off, mostly too low, which misses (rev-vdW-DF2 was 26% off, mostly too low, and misses). The 14 free-energy barriers to a layer's decomposition on metals were 51% off, mostly too high, which misses, and is no better than guessing one value for all (rev-vdW-DF2 was 50% off, and misses). The worst was four times too high, in a perfect layer that left its fragments no free site, and 3 more layers gave no value. The 10 chances that a precursor reacts at a collision were 4.2 decades off, too high in 8, which misses, and is no better than guessing one value for all (rev-vdW-DF2 was 4.0 decades off, too high in 8, and misses). About half of those references are our estimates from the dose that saturates a face, whereas the calculation is for its best site. The 12 chances that H₂ or CH₄ reacts at a collision with a metal were 1.6 decades off, too high in 12, which passes (rev-vdW-DF2 was 1.0 decades off, too high in 10, and passes). The 43 full layers' densities were 27% off, which misses. On metals the outcome was right for 42 of 43 molecules that react on heating, and 18 of 27 that leave whole, which misses. Another 5 of its slowest cases hadn't ended. No rate was checked for a precursor of Mo, Ru or Hf, on a native oxide, or for any precursor on a layer.", "definitions": "Energies are electronic ones, in eV, with no zero-point term. A binding energy, a top and a reaction energy count from the surface and the molecule apart, and are negative where they lie lower. A reaction's top is its highest saddle, or what stands in for one, and its products may lie higher still. Its barrier is that top above the whole molecule's bound state, as it's given. No barrier was searched between that state and the gas or a path's start, so the desorption barrier is taken as the binding's size. A reaction's values are those of the site where its path was followed, and its product may lie lower at another. A table of the fastest reaction's rates takes each method's own fastest at each temperature. But on a layer each reaction's way in from the gas was followed too, and gives the top where it's the harder step. A layer's loss counts from the intact layer, with any co-reactant apart. It's that of one of the better-held molecules, so a weaker one may go sooner, and the last ones later. A method that has no value for it is given r²SCAN+rVV10's in the fates. Those and the uptakes are a freshly dosed layer's, before any co-reactant. A star marks what is bound to the surface, and ·H a molecule or ligand that has taken up a hydrogen.", "rates": {"about": "Rates are by transition-state theory, from each named method's energies on r²SCAN+rVV10's structures, with a value for each temperature. The spread is the range of the methods' logarithms. rev-vdW-DF2 and optB88-vdW are close kin, so their agreement shows little. Gases are ideal, with their translation, rigid rotation, symmetry number and spin. Calculated vibrations are r²SCAN+rVV10's harmonic ones, of the whole molecule and of the surface's light atoms that it engages. A small imaginary one counts as real, and any under 50 cm⁻¹ is raised to that. Estimated vibrations come from a rule of ours, which turns a gas's rigid motions into soft vibrations and is fitted to calculated ones, so their prefactors are only typical ones. On 919 calculated states, most of them outside that fit, it misses the free energy's thermal part by 12% on average (about 13-fold in a rate at 280 °C), and by far more with bulky ligands, so it's shifted to match a like calculated state where there is one. For a bulky precursor that is bonded or reacting on an insulator's layer, that shift instead comes from fits of ours to how tightly its structure is held, made on about 4,000 calculated states. With each face left out in turn, they miss those states' thermal part by 5% on average (about threefold in a rate at 250 °C). They're less sure in the most crowded states, and at a top that is no saddle. On a conductor's layer the same fits are used, and are less sure, since they were made on insulators. They're corrected there by half of their mean miss on the clean face, for that precursor or else for others. Every site is taken to cover 0.2 nm², to match the calculated one, to ignore its neighbours and to trap each molecule that strikes it while it's empty. Desorption follows from that by detailed balance. “At once” marks a constant over kT/h, about 10¹³ s⁻¹, where this theory fails and no spread is given. A reaction's rate is how fast an unreacted site is converted for good, if that were its only reaction. A product can fall back until its by-product leaves, or until a further step uses it up, which is assumed to take a second. Only the time that a site spends unreacted is counted, unless a reaction's note says otherwise, so a rate can exceed that step's. A layer's group that leaves as a molecule counts as lost only once it's in the gas. An H atom that splits off an arriving molecule on a metal is assumed not to return. The rate includes the wait for a molecule, so it can't exceed the collisions, and methods that all reach that limit may still differ on the barrier. Tunnelling, other conformers and a weakly bound molecule's free gliding are left out, so the spread isn't the whole error. These are single steps on an ideal face, and not rates of growth.", "celsius": [150, 250, 350], "pressures_Pa": {"precursor": 10, "inhibitor": 100, "co-reactant": 100}}, "surfaces": {"Ru(0001)": {"is": "bare Ru(0001)", "work_function_eV": {"r²SCAN+rVV10": 5.15}}, "AlN": {"is": "AlN(0001), with NH₂ on three in four of the top Al atoms and NH₃ on the rest", "note": "The slab is undoped, so the field of the crystal's spontaneous polarisation isn't screened by carriers. Its lowest empty level lies at its back, which narrows its gap and can take an adsorbate's electron.", "slab's_band_edges_from_the_vacuum_eV": {"r²SCAN+rVV10": {"highest_filled": -5.23, "lowest_empty": -2.34}, "HSE06-D3(BJ)": {"highest_filled": -5.87, "lowest_empty": -2.4}}}}, "precursor_on_the_clean_surfaces": {"Ru(0001)": {"cell": "1.01 nm², 64 atoms before the gas, 3×3 k-points and 540 eV", "doubts": ["Some of these results are doubtful; see the notes after them."], "whole_molecule": {"held_by": "10 bonds between its C and the face's Ru, 3 bonds between its Ru and the face's Ru and 1 bond between its O and the face's Ru", "shortest_distances_Å": {"its C to the face's Ru": 2.0, "its Ru to the face's Ru": 2.66, "its O to the face's Ru": 2.19}, "its_most_stretched_bond": "Ru–C, by 61%", "bader_charge_of_the_bound_molecule_e": -1.39, "binding_energy_eV": {"r²SCAN+rVV10": -4.17, "rev-vdW-DF2": -3.54, "optB88-vdW": -3.2, "spread": "0.97 eV (23%)"}, "vibrations": "calculated", "desorption": {"log10_prefactor_per_second_at_250_C": 18.9, "log10_rate_constant_per_second": {"r²SCAN+rVV10": [-32.3, -22.5, -15.8], "rev-vdW-DF2": [-24.7, -16.3, -10.7], "optB88-vdW": [-20.7, -13.1, -8.0], "spread": [11.6, 9.4, 7.8]}}}, "fastest_reaction_by_r²SCAN+rVV10_at_250_C": {"equation": "Ru(tmm)(CO)₃ → C₇H₅O₃Ru* + H*, by C–H scission", "doubts": ["Its top is the highest structure on the lowest way through all that DFT's search calculated, and may be no true saddle.", "Some of these results are doubtful; see the notes after them."], "sort": "scission of one of its C–H bonds", "lengths_at_its_top_Å": {"C–H, parting": 1.57}, "bader_charge_of_the_gas's_atoms_at_its_end_e": -1.74, "reaction_energy_eV": {"r²SCAN+rVV10": -4.55, "rev-vdW-DF2": -3.88, "optB88-vdW": -3.49, "spread": "1.06 eV (23%)"}, "vibrations": "calculated", "log10_prefactor_per_second_at_250_C": 13.1, "notes_on_the_results": {"doubts": ["An approximate top stands in for its transition state, so its rate is rough."]}}, "other_reactions": [{"equation": "Ru(tmm)(CO)₃ → Ru(tmm)(CO)₂* + CO*", "doubts": ["Some of these results are doubtful; see the notes after them."], "r²SCAN+rVV10": {"reaction_energy_eV": -4.26}, "notes_on_the_results": {"doubts": ["At 250 °C its product mostly falls back.", "Its top has no imaginary vibration among the atoms that were moved, so it's very flat, or needs more of the face to move.", "Its reaction energy is that of a lower form of the product, to which no way was calculated."]}}], "notes_on_the_results": {"doubts": ["The bound molecule has a bond far longer than in the gas (Ru–C, by 61%), so it's only loosely called whole. Its binding, and the barriers that count from it, are those of a molecule that has already opened or partly come apart."]}}, "AlN": {"cell": "1.00 nm², 144 atoms before the gas, 1×1 k-points and 540 eV", "whole_molecule": {"held_by": "no bond or hydrogen bond, going by distances", "shortest_distances_Å": {"its O to the face's H": 2.48}, "bader_charge_of_the_bound_molecule_e": -0.02, "binding_energy_eV": {"r²SCAN+rVV10": -0.53, "rev-vdW-DF2": -0.44, "optB88-vdW": -0.63, "HSE06-D3(BJ)": -0.54, "ωB97M-V": -0.55, "spread": "0.19 eV (36%)"}, "vibrations": "calculated", "desorption": {"log10_prefactor_per_second_at_250_C": 16.9, "log10_rate_constant_per_second": {"r²SCAN+rVV10": [11.9, 12.9, "at once"], "rev-vdW-DF2": ["at once", "at once", "at once"], "optB88-vdW": [10.7, 11.9, 12.7], "HSE06-D3(BJ)": [11.8, 12.8, "at once"], "ωB97M-V": [11.6, 12.7, "at once"]}}}, "fastest_reaction_by_r²SCAN+rVV10_at_250_C": {"equation": "Ru(tmm)(CO)₃ → Ru(tmm)(CO)₂* + CO", "doubts": ["Some of these results are doubtful; see the notes after them."], "sort": "loss of its CO to the gas", "lengths_at_its_top_Å": {"Ru–C, parting": 2.12, "Ru–N, forming": 3.34}, "reaction_energy_with_the_by_product_in_the_gas_eV": {"r²SCAN+rVV10": 0.76, "rev-vdW-DF2": 0.86, "optB88-vdW": 0.62, "ωB97M-V": 0.45}, "desorption_barrier_of_the_by_product_eV": {"r²SCAN+rVV10": 0.17, "rev-vdW-DF2": 0.16, "optB88-vdW": 0.23, "HSE06-D3(BJ)": 0.19, "ωB97M-V": 0.18, "spread": "0.07 eV (41%)"}, "vibrations": "calculated", "log10_prefactor_per_second_at_250_C": 13.2, "notes_on_the_results": {"doubts": ["Its saddle is very loose, or another motion's."]}}, "other_reactions": [{"equation": "N–H* + Ru(tmm)(CO)₃ → N–Ru(CO)₃(tmm·H)*", "doubts": ["Some of these results are doubtful; see the notes after them."], "r²SCAN+rVV10": {"reaction_energy_eV": 0.75}, "notes_on_the_results": {"doubts": ["At 250 °C its product mostly falls back.", "Another proposed path, which might be lower, came to nothing in DFT.", "A path with a saddle 0.27 eV lower was passed over, for its poorer product or its other stages.", "Its reaction energy is that of a lower form of the product, to which no way was calculated."]}}]}}, "inhibitor_on_the_clean_surfaces": {"Ru(0001)": {"cell": "1.01 nm², 64 atoms before the gas, 3×3 k-points and 540 eV", "whole_molecule": {"held_by": "4 bonds between its C and the face's Ru, 2 bonds between its O and the face's Ru and 1 bond between its H and the face's Ru", "shortest_distances_Å": {"its C to the face's Ru": 2.18, "its O to the face's Ru": 2.11, "its H to the face's Ru": 1.83}, "its_most_stretched_bond": "C–H, by 9%", "bader_charge_of_the_bound_molecule_e": -0.6, "binding_energy_eV": {"r²SCAN+rVV10": -2.17, "rev-vdW-DF2": -1.67, "optB88-vdW": -1.52, "spread": "0.65 eV (30%)"}, "vibrations": "calculated", "desorption": {"log10_prefactor_per_second_at_250_C": 20.0, "log10_rate_constant_per_second": {"r²SCAN+rVV10": [-6.1, -1.1, 2.3], "rev-vdW-DF2": [-0.2, 3.7, 6.3], "optB88-vdW": [1.5, 5.1, 7.5], "spread": [7.6, 6.2, 5.2]}}}, "fastest_reaction_by_r²SCAN+rVV10_at_250_C": {"equation": "Hacac → C₅H₇O₂* + H*, by C–H scission", "doubts": ["Some of these results are doubtful; see the notes after them."], "sort": "scission of one of its C–H bonds", "lengths_at_its_top_Å": {"C–H, parting": 1.39}, "bader_charge_of_the_gas's_atoms_at_its_end_e": -1.01, "reaction_energy_eV": {"r²SCAN+rVV10": -3.0, "rev-vdW-DF2": -2.44, "optB88-vdW": -2.28, "spread": "0.72 eV (24%)"}, "vibrations": "calculated", "notes_on_the_results": {"doubts": ["Its reaction energy is that of a lower form of the product, to which no way was calculated."]}}, "other_reactions": [{"equation": "Hacac → acac* + H*, by O–H scission", "doubts": ["Some of these results are doubtful; see the notes after them."], "r²SCAN+rVV10": {"reaction_energy_eV": -2.68}, "notes_on_the_results": {"doubts": ["Its reaction energy is that of a lower form of the product, to which no way was calculated."]}}]}, "AlN": {"cell": "1.00 nm², 144 atoms before the gas, 1×1 k-points and 540 eV", "whole_molecule": {"held_by": "no bond or hydrogen bond, going by distances", "shortest_distances_Å": {"its H to the face's H": 2.29}, "bader_charge_of_the_bound_molecule_e": -0.01, "binding_energy_eV": {"r²SCAN+rVV10": -0.62, "rev-vdW-DF2": -0.52, "optB88-vdW": -0.71, "HSE06-D3(BJ)": -0.58}, "vibrations": "calculated", "desorption": {"log10_prefactor_per_second_at_250_C": 16.8, "log10_rate_constant_per_second": {"r²SCAN+rVV10": [10.7, 11.9, 12.6], "rev-vdW-DF2": [11.8, 12.8, "at once"], "optB88-vdW": [9.6, 11.0, 11.9], "HSE06-D3(BJ)": [11.2, 12.3, 13.0], "ωB97M-V": [9.9, 11.3, 12.1], "spread": [2.2, 1.8, null]}}}, "fastest_reaction_by_r²SCAN+rVV10_at_250_C": {"equation": "Hacac → C₅H₇O₂* + H*", "doubts": ["Some of these results are doubtful; see the notes after them."], "sort": "a reaction in which its O–H bond parts", "lengths_at_its_top_Å": {"O–H, parting": 0.98, "H–N, forming": 2.0}, "bader_charge_of_the_gas's_atoms_at_its_end_e": -0.34, "reaction_energy_eV": {"r²SCAN+rVV10": -0.59, "rev-vdW-DF2": -0.48, "optB88-vdW": -0.66, "HSE06-D3(BJ)": -0.57, "ωB97M-V": -0.56, "spread": "0.18 eV (31%)"}, "vibrations": "calculated and estimated", "log10_prefactor_per_second_at_250_C": 12.9, "notes_on_the_results": {"doubts": ["A constrained structure stands in for its transition state, so its rate is rough. By r²SCAN+rVV10 at 250 °C its product mostly falls back, so its rate rests on the assumed further step, and would be higher if that is quicker."]}}, "other_reactions": [{"equation": "NH₂* + Hacac → acac* + NH₃", "doubts": ["Some of these results are doubtful; see the notes after them."], "r²SCAN+rVV10": {"reaction_energy_with_the_by_product_in_the_gas_eV": 0.7}, "notes_on_the_results": {"doubts": ["Its top is a constrained structure, and no saddle."]}}]}}, "inhibitor_layers": {"Ru(0001)": {"form": "a layer of C₅H₇O₂ from Hacac, held by C–Ru and O–Ru bonds (Hacac → C₅H₇O₂* + ½ H₂)", "molecules_in_the_cell": 4, "molecules_per_nm2": 2.5, "height_Å": 4.5, "bonds_to_the_face": {"C–Ru": {"for_each_molecule": 3.0, "mean_Å": 2.25}, "O–Ru": {"for_each_molecule": 1.8, "mean_Å": 2.17}}, "share_of_the_face_hidden_from_above": 0.89, "widest_opening_from_above_Å": 1.5, "widest_opening_with_one_missing_Å": 3.9, "energy_of_adding_the_first_eV": {"r²SCAN+rVV10": -2.35, "rev-vdW-DF2": -1.91, "optB88-vdW": -1.8, "spread": "0.55 eV (23%)"}}, "AlN": {"no_layer": "No layer was built, since by r²SCAN+rVV10 the whole molecule leaves within a second even at 100 °C, and no reaction that was found would leave a lasting product within an hour at 1 kPa and up to 400 °C."}}, "precursor_on_a_full_layer": {"Ru(0001)": {"cell": "1.57 nm², with 156 atoms in the slab and its layer, 2×2 k-points and a cutoff of 540 eV", "whole_molecule": {"held_by": "no bond or hydrogen bond, going by distances", "shortest_distances_Å": {"its O to an inhibitor's H": 2.35}, "height_of_its_Ru_above_the_undisturbed_layer's_highest_heavy_atom_Å": 0.3, "bader_charge_of_the_bound_molecule_e": -0.02, "binding_energy_eV": {"r²SCAN+rVV10": -0.61, "rev-vdW-DF2": -0.47, "optB88-vdW": -0.69, "spread": "0.22 eV (36%)"}, "vibrations": "estimated", "desorption": {"log10_prefactor_per_second_at_250_C": 17.6, "log10_rate_constant_per_second": {"r²SCAN+rVV10": [11.6, 12.8, "at once"], "rev-vdW-DF2": ["at once", "at once", "at once"], "optB88-vdW": [10.7, 12.0, 12.9]}}}, "other_reactions": [{"equation": "Ru(tmm)(CO)₃ → C₇H₅O₃Ru* + H*, by C–H scission"}, {"equation": "[C₅H₇O₂]* + Ru(tmm)(CO)₃ → [C₅H₇O₂]Ru(tmm)(CO)₂* + CO, where the inhibitor's group is in square brackets", "r²SCAN+rVV10": {"reaction_energy_with_the_by_product_in_the_gas_eV": 1.05}}]}}, "precursor_on_a_layer_with_one_molecule_missing": {"Ru(0001)": {"cell": "1.57 nm², with 142 atoms in the slab and its layer, 2×2 k-points and a cutoff of 540 eV", "whole_molecule": {"held_by": "no bond or hydrogen bond, going by distances", "shortest_distances_Å": {"its H to the face's Ru": 2.66}, "height_of_its_Ru_above_the_undisturbed_layer's_highest_heavy_atom_Å": 2.5, "bader_charge_of_the_bound_molecule_e": -0.03, "binding_energy_eV": {"r²SCAN+rVV10": -0.8, "rev-vdW-DF2": -0.64, "optB88-vdW": -0.85, "spread": "0.21 eV (26%)"}, "vibrations": "estimated", "desorption": {"log10_prefactor_per_second_at_250_C": 17.6, "log10_rate_constant_per_second": {"r²SCAN+rVV10": [9.4, 11.0, 12.0], "rev-vdW-DF2": [11.3, 12.5, "at once"], "optB88-vdW": [8.7, 10.4, 11.6], "spread": [2.1, null]}}}, "notes_on_the_results": {"doubts": ["The whole precursor binds more strongly once it has entered between the inhibitors, which is listed as a reaction."]}}}, "comparison": {"about": "These are calculated steps on ideal slabs, and no forecast of whether or where a film grows, even where the methods agree. A rule that we built on such steps called 22 of 50 published cases of selective deposition rightly (44%), where always saying “no selectivity” gets 25. What follows comes from the same states as the rates above. The precursor's uptake is how often an empty site gains it for at least a second. Where the bound molecule stays that long, every collision is assumed to count, less any that a calculated saddle before that state turns back. Otherwise it's the collisions times the chance of its likeliest reaction that leaves its central atom there. It has a range where a product can fall back or carry that atom off, or where the whole molecule, if it ignored its neighbours, would fill most sites but leaves within a second, as the further step that uses that state up takes a second or no time. Where r²SCAN+rVV10 has a by-product leave within that second, its calculated exit is the further step, and gives no range. By our own criterion the inhibitor stays where a lone molecule takes the layer's form within 100 s at 100 Pa, and then can't return to the gas within a second. A form that loses an H to a metal, or an acidic one to a bare metallic nitride's N or a metal's adsorbed O (whose hop to the metal is assumed), stays instead unless it's over 0.2 eV uphill in free energy, with that H adsorbed or gone as H₂ at 0.1 Pa, and always where we lack the H's energy. The layer is then taken to be complete, unless heat removes one of its molecules, or takes one over the top of a scission on a metal (other than a β hydrogen's), within a second, which may only thin it, and the precursor then has no rate. Nor has it where a form that wouldn't last crosses such a top, or loses one of two fragments other than H, sooner than it returns to the gas. Otherwise, where no form stays the surface is taken to be clean, though a few molecules may still break there, and where only another form does, whose layer wasn't calculated, the precursor has no rate. A layer is full by our own cut-off on what a further molecule gains, and a missing molecule's site is as it was before the inhibitor came. Further bonds, cross-links and reactions of a molecule's leftover ligands are left out, and only a few sorts of loss were searched. A form that has given off a by-product is assumed not to return, though on a hydroxylated oxide it might, by taking a neighbouring OH's proton.", "the_inhibitor's_fate": {"Ru(0001)": {"note": "These leave out its decomposition, which has no calculated rate.", "r²SCAN+rVV10": ["stays unless it decomposes", "stays unless it decomposes", "stays unless it decomposes"], "rev-vdW-DF2": ["stays unless it decomposes", "stays unless it decomposes", "stays but may not fill its layer"], "optB88-vdW": ["stays unless it decomposes", "stays unless it decomposes", "stays but may not fill its layer"]}, "AlN": {"r²SCAN+rVV10": ["reacts too slowly to stay", "reacts too slowly to stay", "reacts too slowly to stay"], "rev-vdW-DF2": ["reacts too slowly to stay", "reacts too slowly to stay", "reacts too slowly to stay"], "optB88-vdW": ["reacts too slowly to stay", "reacts too slowly to stay", "reacts too slowly to stay"], "HSE06-D3(BJ)": ["reacts too slowly to stay", "reacts too slowly to stay", "reacts too slowly to stay"], "ωB97M-V": ["reacts too slowly to stay", "reacts too slowly to stay", "reacts too slowly to stay"]}}, "log10_of_the_precursor's_uptake_on_Ru(0001)_over_that_on_AlN": {"without the inhibitor": {"r²SCAN+rVV10": [19.8, 16.8, 14.6], "rev-vdW-DF2": [20.4, 17.3, 15.1], "optB88-vdW": [16.9, 14.4, 12.6], "spread": [3.5, 2.9, 2.5]}}, "at_250_C": {"the inhibitor": "By r²SCAN+rVV10, on Ru(0001) the inhibitor stays unless it decomposes, and on AlN it reacts too slowly to stay. On Ru(0001) no rate is given for the layer's loss by heat or H₂. The film's own surface is like Ru(0001), so in this model further doses of the inhibitor would fare on the film as they do there.", "without the inhibitor": "By r²SCAN+rVV10, on Ru(0001) the precursor binds by 4.2 eV and stays, and is assumed to be taken up at every collision, which is an upper limit, as any barrier on its way in is left out. On Ru(0001) its bound state already has a bond far longer than in the gas, and so is partly reacted. On AlN the precursor is taken up by reacting (Ru(tmm)(CO)₃ → Ru(tmm)(CO)₂* + CO), at under 10^-10 s⁻¹. On AlN that reaction may have an easier way than the one that is given, so the rate may be too low. Its calculated uptake is at least tenfold faster on Ru(0001) by all 3 methods."}}, "run_times": {"about": "Measured hours of all the calculations that this pair draws on, most of which other records share. A card is a GPU.", "programs": ["dft", "dft", "PET-MAD-S 1.6.0", "simple-dftd3 1.7"], "r²SCAN+rVV10": {"core_hours": 1590.61, "card_hours": 0.46}, "rev-vdW-DF2": {"core_hours": 220.65}, "optB88-vdW": {"core_hours": 219.52}, "HSE06-D3(BJ)": {"core_hours": 0.82, "card_hours": 0.12}, "ωB97M-V": {"core_hours": 3.74, "card_hours": 0.2}, "searches, and other runs": {"core_hours": 614.3, "card_hours": 0.29}}}